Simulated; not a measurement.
{"subject": "Diffusion of one Sn adatom on θ-TaN(0001), with a full layer of NH in the places of the next N", "series": ["Adatoms on θ-TaN(0001), with a full layer of NH in the places of the next N, in which the adatom changes"], "substrate": "The cell has Ta₄₈H₁₂N₄₈ and one adatom, in 10.15 × 10.15 Å at 120°, and is 26.4 Å high. The slab was cut from the bulk crystal, with 7 atomic layers, and Ta outermost on both sides before its top was covered. The lowest 3 are held at the bulk's places. Its lattice constants are r²SCAN+rVV10's. θ-TaN has the structure of WC, and isn't the usual hexagonal phase, ε. Barrier films are mostly cubic or amorphous. The full, ordered layer is an idealised ending. The clean slab was relaxed in each semilocal method, also from one random shake, which found nothing lower by over 0.02 eV.", "method": {"rev-vdW-DF2": "Plane-wave PAW in the DFT code, with a cutoff of 510 eV (the middle of a smooth one), 3 × 3 k-points centred on Γ, Gaussian smearing of 0.15 eV extrapolated to zero, and a dipole correction. Sites and saddles were run without spin, unless a test of each found a lower magnetic state. Each site and saddle is converged to 0.03 eV/Å on DFT's own forces, and each saddle's DFT curvature along its path is negative or nearly zero, unless a doubt says otherwise. Forces had an SCF tolerance of 1e-6 eV an atom, which is looser than the default. Each energy had the default, and the program's search for lower electronic states. In a magnetic slab that search keeps the order of the slab's moments.", "r²SCAN+rVV10": "Converged in the same way in the same cell, with a cutoff of 510 eV. Its points began at rev-vdW-DF2's, and it had no search of its own for other sites or paths.", "RPBE": "Converged in the same way in the same cell, with a cutoff of 510 eV. Its points began at rev-vdW-DF2's, and it had no search of its own for other sites or paths.", "search": "The learned potential PET-MAD-S v1.6.0 and then PET-OMat-S v1.0.0, corrected to this case's 18 rev-vdW-DF2 points, proposed the structures. From 6 unlike places it found 2 sites and traced 4 paths between sites. Exchange with the surface's atoms isn't covered. Every energy here is DFT's, but which sites a saddle joins, and the stability of each point in other directions, rest on that corrected potential. Two uncorrected potentials also relaxed starts on and between the surface's caps. DFT tried 2 proposals of theirs, which gave no site under the lowest until then.", "left_out": "The energies have no zero-point or thermal part, and no spin–orbit coupling. The cell is neutral, and the surface has no defects but those named."}, "known_errors": ["Against 87 measured barriers on flat faces, mostly of metals, r²SCAN+rVV10's median error is 26% (0.08 eV), more often too high than too low, which misses our mark of 20%. Between cases that share an adatom or a substrate and differ by over 0.1 eV, it has the right order in 169 of 186 pairs, with a mean error of 47% of the mean difference. The measurements have errors too, and those of different laboratories sometimes differ severalfold. Only 9 of them aren't on metals (Ge(001), Si(001), TiO2(110), graphene), and there the median error is 31% (0.09 eV), or 26% in PBEsol.", "Against 26 measured adsorption energies of metal atoms, nearly all on metals, r²SCAN+rVV10's median error is 26% (0.53 eV; always guessing the measured median gives 15%), and it binds too strongly in 21. That misses our mark of 10%.", "A harder search from other starts, begun on another potential, was made for 19 random cases of this sort (4 slower ones, on the less symmetric faces above all, had not ended, and may do worse). It changed 1 of 18 barriers by over 0.03 eV (+0.12 eV), and 3 more had a value in only one of the searches. Rearranged structures are only met by chance, and it met one over 0.1 eV below the usual search's lowest in 4 of those cases. In one its lowest site was 0.1 eV (3%) lower.", "Thicker or wider slabs of this sort weren't tried with an adatom."], "meanings": "An adsorption energy is from the clean slab and the free atom, and is negative where the atom binds. A barrier for hopping is the highest saddle on the lowest route that was found from the adatom's lowest site to a copy of it, less that site's energy. A structure counts as rearranged, and not as a site, if an atom of the slab has left its place, or if the adatom lies over 2 Å below where it would touch the slab from above (by covalent radii). Hydrogen isn't counted in that height, and at a site the hydrogens may have turned, and one may have left its atom, by up to 4.2 Å.", "doubts": ["Some of these results are doubtful; see the notes after them."], "energies_eV": {"barrier for hopping, in the easiest direction": {"rev-vdW-DF2": 0.381, "r²SCAN+rVV10": 0.507, "RPBE": 0.383}, "adsorption energy": {"rev-vdW-DF2": -2.625, "r²SCAN+rVV10": -2.838, "RPBE": -1.819}, "adsorption energy in a structure with a surface bond to H opened": {"rev-vdW-DF2": -1.905, "r²SCAN+rVV10": -1.966, "RPBE": -1.179}}, "agreement_between_methods": ["The barrier for hopping spans 0.126 eV among these 3 methods, or 30% of their mean size.", "The adsorption energy spans 1.019 eV among these 3 methods, or 42% of their mean size.", "The adsorption energy in a structure with a surface bond to H opened spans 0.787 eV among these 3 methods, or 47% of their mean size.", "They agree on the sign of each energy that more than one of them gives."], "rates_per_second": {"about": "At 25, 100, 250 and 400 °C, for crossing one copy of that saddle from the site that its barrier counts from, by transition-state theory with no tunnelling or recrossing. Every method takes rev-vdW-DF2's prefactors, which treat the adatom alone, on a held slab, as a quantum harmonic oscillator. The prefactors haven't been checked against measurements, and an error of 0.1 eV in a barrier changes a rate 49-fold at 25 °C and 5.6-fold at 400 °C.", "hopping, in the easiest direction": {"prefactor": "3.7e12, 3.7e12, 3.7e12, 3.7e12 (from vibrations of 3.9, 3.9 and 5.7 THz at the site, and 4.6 and 5.3 THz across the saddle)", "rev-vdW-DF2": "1.3e6, 2.6e7, 7.8e8, 5.1e9", "r²SCAN+rVV10": "1.0e4, 5.2e5, 4.8e7, 5.8e8", "RPBE": "1.2e6, 2.5e7, 7.5e8, 5.0e9", "fastest_over_slowest": "1.3e2, 50, 16, 8.8"}}, "routes_in_rev-vdW-DF2": {"barrier for hopping, in the easiest direction": "Routes of this height span the whole plane. On the corrected potential one of them has 3 moves, of 1.5, 0.3 and 1.5 Å, and advances by (2.5, -1.5) Å."}, "sites_and_saddles_in_rev-vdW-DF2": {"lowest site": {"nearest_neighbours_A": "3 N at 2.19, 3 H at 2.56, 3 Ta at 3.28", "height_over_the_clean_slab's_outermost_atom_A": 0.56, "most_displaced_atom_of_the_slab": "H, by 0.78 Å", "adatom's_Bader_charge_e": 1.11, "adatom's_Hirshfeld_moment_muB": 0.0, "change_in_the_work_function_eV": -0.21, "atoms_around_the_adatom_A": "Sn 0.00 0.00 0.00; N 1.66 0.00 -1.43; N -0.83 1.44 -1.43; N -0.83 -1.44 -1.43; H 2.44 0.00 -0.75; H -1.22 2.12 -0.75; H -1.22 -2.12 -0.75; Ta 0.85 1.48 -2.80; Ta 0.85 -1.48 -2.80; Ta -1.71 0.00 -2.80; H 1.71 2.97 -0.54; H 1.71 -2.97 -0.54; H -3.43 0.00 -0.54; N 1.70 2.95 -1.56; N 1.70 -2.95 -1.56; N -3.40 0.00 -1.56"}, "saddle of the hop": {"energy_over_the_lowest_site_eV": 0.381, "nearest_neighbours_A": "2 N at 2.14, 2 H at 2.50, 1 H at 2.80, 1 N at 2.93, 1 H at 2.94, 1 Ta at 3.10, 1 N at 3.18, 2 Ta at 3.63", "height_over_the_clean_slab's_outermost_atom_A": 0.69, "most_displaced_atom_of_the_slab": "H, by 0.88 Å", "adatom's_Bader_charge_e": 0.97, "adatom's_Hirshfeld_moment_muB": 0.0, "change_in_the_work_function_eV": -0.23, "adatom's_rough_share_of_the_motion_along_the_path": 0.78, "atoms_around_the_adatom_A": "Sn 0.00 0.00 0.00; N -0.09 1.46 -1.56; N -0.09 -1.46 -1.56; H -0.33 -2.28 -0.96; H -0.33 2.28 -0.96; H 2.71 0.00 -0.68; N 2.41 0.00 -1.66; H -2.87 0.00 -0.65; Ta -1.01 0.00 -2.93; N -2.71 0.00 -1.67; Ta 1.56 1.46 -2.93; Ta 1.56 -1.46 -2.93; H 2.42 2.93 -0.68; H 2.42 -2.93 -0.68; H -2.71 2.96 -0.68; H -2.71 -2.96 -0.68; N 2.41 2.93 -1.70; N 2.41 -2.93 -1.70"}, "other site 1": {"energy_over_the_lowest_site_eV": 0.219, "nearest_neighbours_A": "2 N at 2.22, 1 N at 2.42, 2 H at 2.53, 1 H at 2.55, 1 Ta at 2.89", "height_over_the_clean_slab's_outermost_atom_A": 0.63, "most_displaced_atom_of_the_slab": "H, by 0.85 Å", "adatom's_Bader_charge_e": 0.95, "adatom's_Hirshfeld_moment_muB": 0.0, "change_in_the_work_function_eV": -0.18, "atoms_around_the_adatom_A": "Sn 0.00 0.00 0.00; N 0.75 1.45 -1.50; N 0.75 -1.45 -1.50; N -1.88 0.00 -1.53; H 0.70 2.28 -0.87; H 0.69 -2.28 -0.87; H -2.45 0.00 -0.69; Ta -0.17 0.00 -2.89; H 3.29 0.00 -0.62; H -1.88 2.97 -0.62; H -1.88 -2.98 -0.62; N 3.27 0.00 -1.64; N -1.85 2.94 -1.64; N -1.85 -2.94 -1.64; Ta 2.39 1.45 -2.88; Ta 2.39 -1.45 -2.88; Ta -0.17 2.93 -2.90; Ta -0.17 -2.93 -2.90"}, "structure with a surface bond to H opened": {"found": "Apart from the search, by a relaxation that began with the atom inside such a bond. Here one N–H bond has gone from 1.02 to 2.93 Å, with that H 1.84 Å from the adatom. Any other method relaxed this structure.", "nearest_neighbours_A": "1 H at 1.84, 1 N at 2.08, 1 H at 2.70, 1 H at 2.81, 1 N at 3.04, 1 N at 3.11, 1 H at 3.11, 1 H at 3.17, 1 Ta at 3.30", "height_over_the_clean_slab's_outermost_atom_A": 0.92, "most_displaced_atom_of_the_slab": "H, by 2.21 Å, with its neighbours 1 H at 1.84, 1 Sn at 1.84 Å", "adatom's_Hirshfeld_moment_muB": 0.0, "atoms_around_the_adatom_A": "Sn 0.00 0.00 0.00; H 1.64 0.74 0.39; N 0.46 -0.60 -1.94; H -2.35 0.96 -0.92; H 0.53 2.61 -0.91; N -2.17 0.92 -1.92; N 0.44 2.41 -1.91; H -2.15 -2.05 -0.92; H 2.89 0.90 -0.94; Ta -0.43 0.91 -3.14; N -2.13 -2.03 -1.94; H 0.41 -3.49 -0.92; N 2.98 0.92 -1.96; H 2.96 -1.99 -0.92; Ta -0.43 -2.01 -3.18; Ta 2.10 -0.55 -3.18; N 0.42 -3.50 -1.94; N 2.97 -2.03 -1.94"}}, "clean_surface": {"work_function_eV": {"rev-vdW-DF2": 3.18, "r²SCAN+rVV10": 2.89, "RPBE": 2.87}, "top_layer's_d_band_centre_from_the_Fermi_level_eV": {"rev-vdW-DF2": {"Ta": 2.07}}, "largest_Hirshfeld_moment_of_an_atom_muB": {"rev-vdW-DF2": 0.0, "r²SCAN+rVV10": 0.32, "RPBE": 0.0}}, "free_atom": {"moment_muB": {"rev-vdW-DF2": 2.0, "r²SCAN+rVV10": 2.0, "RPBE": 2.0}, "has_fractional_occupations_in": ["rev-vdW-DF2"]}, "notes_on_the_results": {"doubts": ["The search's lowest site opens no bond of the surface's caps. A separate start, with the atom inside one of the surface's bonds to H, ended with one N–H bond open, 0.72 eV higher in rev-vdW-DF2. That is only a local minimum, and other such structures, which can be far lower, weren't sought.", "For the clean slab, the program warned in r²SCAN+rVV10 that a lower magnetic order may exist.", "For the lowest site, saddle of the hop and other site 1, the program warned in r²SCAN+rVV10 that it couldn't confirm the electronic state as the lowest.", "The clean slab is magnetic in r²SCAN+rVV10 (up to 0.32 μB on an atom), but not in rev-vdW-DF2 and RPBE. That magnetism may be an error of the functional, which its values then carry."]}, "run_times": ["r²SCAN+rVV10 relaxation of a clean slab (108 atoms): 7,607 s on 16 vCPUs (AMD EPYC).", "rev-vdW-DF2 relaxation of a clean slab, 2 runs (108 atoms): 105 to 492 s each on 16 vCPUs (AMD EPYC).", "search for sites and paths on the learned potential PET-MAD-S v1.6.0 (109 atoms): 401 s on 8 vCPUs (Intel Xeon).", "rev-vdW-DF2 single points that steer the search in the DFT code, 5 runs (109 atoms): 105 to 554 s each on 16 vCPUs (AMD EPYC, Intel Xeon, Intel Xeon Platinum 8488C).", "search for sites and paths on the learned potential PET-OMat-S v1.0.0, corrected to the DFT points so far, 4 runs (109 atoms): 147 to 332 s each on 8 vCPUs (AMD EPYC, Intel Xeon).", "rev-vdW-DF2 points that settle a minimum, and its search for lower states, in the DFT code, 2 runs (109 atoms): 758 to 973 s each on 16 vCPUs (AMD EPYC, Intel Xeon).", "rev-vdW-DF2 points that settle a saddle, and its search for lower states, in the DFT code, 2 runs (109 atoms): 870 to 1,353 s each on 16 vCPUs (Intel Xeon).", "search for sites between the caps, on the learned potential PET-MAD-S v1.6.0 (109 atoms): 69 s on 16 vCPUs (Intel Xeon).", "search for sites between the caps, on the learned potential PET-OMat-S v1.0.0 (109 atoms): 52 s on 16 vCPUs (AMD EPYC).", "rev-vdW-DF2 single point of a clean slab, with the search for lower states, in the DFT code (108 atoms): 520 s on 16 vCPUs (AMD EPYC).", "rev-vdW-DF2 states of a free atom in the DFT code (1 atoms): 86 s on 8 vCPUs (AMD EPYC).", "rev-vdW-DF2 points that settle a minimum, and its search for lower states, in the DFT code (109 atoms): 87 s on one H100.", "r²SCAN+rVV10 points that settle a minimum, and its search for lower states, in the DFT code (109 atoms): 253 s on one H100.", "RPBE relaxation of a clean slab, 2 runs (108 atoms): 105 to 1,161 s each on 16 vCPUs (AMD EPYC).", "RPBE points that settle a minimum, and its search for lower states, in the DFT code (109 atoms): 49 s on one H100.", "rev-vdW-DF2 single points for the adatom's vibrations in the DFT code, 2 runs (109 atoms): 328 to 349 s each on 16 vCPUs (AMD EPYC).", "r²SCAN+rVV10 single point of a clean slab, with the search for lower states, in the DFT code (108 atoms): 3,255 s on 16 vCPUs (AMD EPYC).", "r²SCAN+rVV10 states of a free atom in the DFT code (1 atoms): 259 s on 8 vCPUs (AMD EPYC).", "r²SCAN+rVV10 points that settle a minimum, and its search for lower states, in the DFT code, 2 runs (109 atoms): 2,557 to 2,640 s each on 32 vCPUs (AMD EPYC).", "r²SCAN+rVV10 points that settle a saddle, and its search for lower states, in the DFT code, 2 runs (109 atoms): 3,156 to 4,309 s each on 32 vCPUs (AMD EPYC, Intel Xeon).", "RPBE single point of a clean slab, with the search for lower states, in the DFT code (108 atoms): 1,010 s on 16 vCPUs (AMD EPYC).", "RPBE states of a free atom in the DFT code (1 atoms): 86 s on 8 vCPUs (AMD EPYC).", "RPBE points that settle a minimum, and its search for lower states, in the DFT code, 2 runs (109 atoms): 1,109 to 1,830 s each on 16 vCPUs (Intel Xeon).", "RPBE points that settle a saddle, and its search for lower states, in the DFT code, 2 runs (109 atoms): 1,028 to 1,063 s each on 16 vCPUs (AMD EPYC, Intel Xeon)."]}